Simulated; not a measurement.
{"formula": "Y3ScRu4", "space_group": "P4/mmm", "property": "Mössbauer parameters", "of": {"nucleus": "99Ru"}, "method": {"name": "r²SCAN", "program": "dft", "known_error": "In our tests its isomer shifts missed 11 measured ones by 0.06 mm/s on average, of a range of 1.9."}, "notes": ["The parameters are for atoms at rest. Velocities are for the γ ray of 89.4 keV. The coupling is eQVzz, for the excited level's tabulated quadrupole moment Q of +231 mb (Stone, IAEA, INDC(NDS)-0833, 2021). A site's number counts its element's sites in the structure's order.", "The isomer shift is against Ru metal, from the density at the nucleus by a straight line that is fitted to the measured shifts of 11 sites. Four of those are complex ions, which we calculated in salts of our own choice. We haven't compared this nucleus's calculated couplings with measured ones."], "values": {"sites": {"Ru1": {"isomer_shift_mm_per_s": -0.17, "quadrupole_coupling_mm_per_s": 0.11, "Vzz_1e21_V_per_m2": 1.39, "asymmetry": 0, "Vzz_axis": "along c"}, "Ru2": {"isomer_shift_mm_per_s": -0.19, "quadrupole_coupling_mm_per_s": -0.07, "Vzz_1e21_V_per_m2": -0.85, "asymmetry": 0, "Vzz_axis": "along c (towards a neighbouring Ru)"}}, "mean_isomer_shift_mm_per_s": -0.18}, "structure": {"cell": {"a": 3.34, "c": 13.397}, "sites": [["Y", "1a", 0, 0, 0], ["Y", "2g", 0, 0, 0.256], ["Sc", "1b", 0, 0, 0.5], ["Ru", "2h", 0.5, 0.5, 0.1281], ["Ru", "2h", 0.5, 0.5, 0.3854]], "relaxed_in": "r²SCAN", "starting_structure": "a calculated one from the Alexandria database"}, "ground_state": {"method": "r²SCAN", "program": "dft", "energy_above_hull_meV_per_atom": 48, "magnetic_order": "none"}, "notes_on_the_results": {"notes": ["At Ru1, a coarser mesh of k-points changes the quadrupole coupling by 0.01 mm/s.", "At Ru2, a coarser mesh of k-points changes the quadrupole coupling by 0.01 mm/s.", "By Löwdin's projections, Ru1's d orbitals hold 7.58 electrons, and dxy + dx²−y² − (dxz + dyz)/2 − dz² is 0.00, with z along the axis of Vzz; Ru2's d orbitals hold 7.59 electrons, and dxy + dx²−y² − (dxz + dyz)/2 − dz² is 0.00, with z along the axis of Vzz. These counts move charge from anions to cations, so they compare only between sites with like neighbours, and to about 0.03 electron. A positive imbalance makes Vzz more positive, but uneven p orbitals, which aren't counted, often outweigh it."]}, "run_times": {"this_property": ["r²SCAN single point with electric field gradients (8 atoms, 2,592 k-points): 13 s on 16 vCPUs (AMD EPYC).", "r²SCAN single point with electric field gradients (8 atoms, 1,200 k-points): 29 s on 4 vCPUs (AMD EPYC).", "r²SCAN single point (8 atoms, 576 k-points): 22 s on 4 vCPUs (AMD EPYC).", "Together these used 6.9 vCPU-minutes."]}}